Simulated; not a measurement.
{"formula": "Tl3Ac2PuSe6", "space_group": "C2/m", "property": "magnetic ordering temperature, exchange couplings and magnons", "method": {"name": "r²SCAN linear response, with a classical Monte Carlo", "program": "The DFT code and UppASD 6.0.2", "known_error": "Our tests had too few crystals with such spins to give its error."}, "notes": ["These values belong to the calculated collinear order, which may well not be the real one, and another order would have others.", "The spins are turned slightly, with all the electrons free to relax, and the energy is mapped on E = −Σ J e·e over pairs of unit vectors, so a positive J favours parallel spins.", "The response is on a k-mesh of 80 points, with 132 empty bands and a smearing of 0.05 eV.", "The Curie–Weiss temperature is much rougher than an ordering temperature, and can have the wrong sign where couplings compete.", "With the same couplings, quantum spins S would have mean-field and Curie–Weiss temperatures (S + 1)/S times as large as these classical ones.", "The remaining notes are on the crystal's structure and ground state.", "A partly filled 5f shell has several states in r²SCAN, and a calculation can end in one that is up to 0.1 eV per atom above the lowest, with another gap and another ranking of the magnetic orders.", "r²SCAN puts the filled 5f levels of plutonium too high and the empty ones too low, so the real gap may be much wider than r²SCAN's. The ground state leaves out spin–orbit coupling, which may narrow or close its gap.", "r²SCAN+rVV10 can choose the wrong magnetic order, or give one to a crystal that really has none."], "caution": "Some of these results are doubtful; see the notes after them.", "values": {"curie_temperature_K": null}, "structure": {"cell": {"a": 7.694, "b": 13.37, "c": 8.009, "beta": 108.77}, "sites": [["Tl", "2a", 0, 0, 0], ["Tl", "4g", 0, 0.3327, 0], ["Ac", "4h", 0, 0.1665, 0.5], ["Pu", "2d", 0, 0.5, 0.5], ["Se", "4i", 0.2549, 0, 0.72], ["Se", "8j", 0.2309, 0.3406, 0.7157]], "relaxed_in": "r²SCAN+rVV10", "starting_structure": "a calculated one from the Alexandria database"}, "ground_state": {"method": "r²SCAN+rVV10", "program": "dft", "energy_above_hull_meV_per_atom": 26, "magnetic_order": "ferromagnetic", "kind_of_order_is_decided_in_this_method": false}, "notes_on_the_results": {"notes": ["Because of the f moments of Pu, none of the figures below is given as a value.", "In this calculation it is an insulator. Its spins are Pu 5.00 μB, with what they induce around them. Spin–orbit coupling is left out, and the functional describes the f moments of Pu badly, so what follows may be far from the truth.", "The chief couplings in meV, each with the first atom's number of such neighbours: Pu–Pu −0.08 (2 at 7.69 Å), +0.03 (4 at 7.71 Å), −0.06 (2 at 8.01 Å), −0.03 (2 at 9.15 Å).", "All of one atom's couplings add up to: Pu −0.21 meV. The model fades them out between 7 and 14 Å, and each sum is of the faded ones, though the chief couplings are given whole.", "Cooled in UppASD, the model ends in a spiral with a period of about 13 Å, 0.24 meV per spin below this order. In that state the Pu–Pu pairs at 7.69 Å that are parallel in this order have a mean cosine of −0.65, and the Pu–Pu pairs at 8.01 Å that are parallel in this order have a mean cosine of −0.81.", "In a classical Monte Carlo (UppASD) the cooled state orders at 0.59 K, against 1.1 K in mean field. That state isn't the collinear order that was calculated. Couplings from small turns may not hold so far from the calculated order, so they suggest only that turning some spins would lower it. The Curie–Weiss temperature is −0.81 K for these classical spins.", "In our tests this response put near neighbours' couplings up to about 4 meV too far in favour of the order that it started from. With couplings as weak as these, that can decide whether the order is stable, and raise its temperature and its magnons' energies and speeds.", "The remaining notes are on the crystal's structure and ground state.", "The ground state's moments on plutonium are the spins alone, without the orbital moments that spin–orbit coupling brings. The real moments on plutonium, and their order, may be quite different, or they may vanish.", "The magnetic order is undecided, since the states that were compared may fill their orbitals differently."]}, "run_times": {"this_property": ["r²SCAN single point (12 atoms, 36 k-points, spin-polarised, light settings): 94 s on 4 vCPUs (Intel Xeon).", "r²SCAN single point with exchange couplings (12 atoms, 80 k-points, spin-polarised): 7.8 min on 32 vCPUs (Intel Xeon).", "UppASD, classical Heisenberg Monte Carlo temperature scan with the model's ground state (1 spin and 15 couplings per cell, supercells of some thousands of spins): 33 s on 16 vCPUs (AMD EPYC).", "Together these used 4.4 vCPU-hours."]}}